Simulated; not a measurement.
{"formula": "Ta2Ni3Al", "space_group": "P6_3/mmc", "property": "magnetic moments under pressure", "method": {"name": "r²SCAN, from cells of slightly less and more volume with the shape and atoms relaxed, at 0 K", "program": "dft", "known_error": "In our tests of r²SCAN on three strongly magnetic metals, the net moment's fall with pressure was within 12% of the measured one in two of them, but three times too small in YFe₂, and in 29 crystals whose d ln m/d ln V was 1 or more, another meta-GGA found no magnetic order in half, and typically differed by a factor of two in the rest."}, "notes": ["The values leave out spin–orbit coupling.", "The remaining notes are on the crystal's structure and ground state.", "The magnetic orders were compared without spin–orbit coupling, which is strong on Ta, and can change which is lowest."], "caution": "The crystal's structure or ground state is in some doubt; see the notes after the results.", "structure": {"cell": {"a": 4.871, "c": 7.722}, "sites": [["Ta", "4f", "1/3", "2/3", 0.0643], ["Ni", "6h", 0.8289, 0.6578, 0.25], ["Al", "2a", 0, 0, 0]], "relaxed_in": "r²SCAN", "starting_structure": "a calculated one from the Alexandria database"}, "values": {"log_moment_slope_with_log_volume": 2.7, "hydrostatic_bulk_modulus_GPa": 213}, "ground_state": {"method": "r²SCAN", "program": "dft", "energy_above_hull_meV_per_atom": 37, "magnetic_order": "ferromagnetic"}, "notes_on_the_results": {"notes": ["With 2% less and more volume (steps of 0.02 in ln V), and the shape and atoms relaxed, in the same magnetic order, the pressure changes by +4.43 and −4.09 GPa, which is a bulk modulus of 213 GPa. Each 1% of volume changes a by 0.36% and c by 0.28%.", "The integral of the spin density's size, which is 0.44 μB per atom, changes by −5.94% when squeezed and by +4.85% when stretched, so d ln m/d ln V is 2.70. The net moment changes by −0.127 and +0.098 μB per formula unit.", "The remaining notes are on the crystal's structure and ground state.", "DFT often gives a metal weak moments that the real one lacks, so this one's may not be real."]}, "run_times": {"this_property": ["r²SCAN relaxation in a fixed cell, 5 runs (12 atoms, 700 k-points, spin-polarised): from 24 s to 38 s (both of those: 3 steps) on 16 vCPUs (Intel Xeon), summing to 2.4 min."]}}